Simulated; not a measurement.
{"formula": "ZrPd6Sn", "space_group": "P4/mmm", "property": "band gap", "method": {"name": "HSE06, without phonons or spin–orbit coupling", "program": "dft", "known_error": "In our tests HSE06 closed several narrow gaps, of up to 0.3 eV, and an optical one of 0.75 eV. A zero can also be false where the real crystal has a lower symmetry."}, "structure": {"cell": {"a": 4.006, "c": 7.98}, "sites": [["Zr", "1a", 0, 0, 0], ["Pd", "1c", 0.5, 0.5, 0], ["Pd", "1d", 0.5, 0.5, 0.5], ["Pd", "4i", 0, 0.5, 0.247], ["Sn", "1b", 0, 0, 0.5]], "relaxed_in": "r²SCAN", "starting_structure": "a calculated one from the Alexandria database"}, "values": {"band_gap_eV": 0.0, "band_gap_with_spin_orbit_eV": null}, "ground_state": {"method": "r²SCAN", "program": "dft", "energy_above_hull_meV_per_atom": 0, "band_gap_eV": 0.0, "band_gap_with_spin_orbit_eV": 0.0, "magnetic_order": "none"}, "notes_on_the_results": {"notes": ["HSE06 with spin–orbit coupling wasn't run, since so plain a metal would have no gap with it either."]}, "run_times": {"this_property": ["HSE06 single point with band energies (8 atoms, 128 k-points, bands at 4 k-points): 20 s on 16 vCPUs (AMD EPYC)."]}}